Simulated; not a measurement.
{"formula": "BaSr4Te5", "space_group": "I4/mmm", "property": "orbital make-up of the electronic states", "method": {"name": "r²SCAN+rVV10, with Löwdin's projections of the states", "program": "our DFT code", "known_error": "In our tests on 61 crystals, our DFT code and VASP agreed within 0.05 eV on a centre and 1 point on a share nine times in ten, but another choice of orbitals often changes a share by 10 to 60% of itself, and typically moves a centre by 0.1 eV, or by 0.3 for an early metal's d and 0.7 for a metal's p."}, "notes": ["Our DFT code projects the states on free atoms' orbitals, made orthogonal by Löwdin's method, and our own script averages over energy, so counts and shares are approximate.", "A shell's centre is the mean energy of the middle 80% of its filled states, over all its element's atoms, and its marks are the means around their 10% and 90% points. Its count includes its share of the bonds, so a formally empty shell has one too.", "Energies are from the valence-band top, and states are counted down to −17 eV. A shell may have gaps between its marks, so its centre is a mean and needn't be a level. Weight in a distant band can pull a mark far out, and the centre too.", "The shares of the highest filled and the lowest empty state are means over any states that are degenerate with them. Those within 0.3 eV can differ, since a flatter band nearby can outweigh that state.", "The rest of the states lies in shells that aren't named, such as most elements' outer s, or in no orbital, as between the atoms. Most metals' empty p shells aren't projected on, so their neighbours' counts and shares take in part of that weight.", "The empty d shells of Ba and Sr are projected on for the shares, and not for the counts.", "The d shells of Ba and Sr are wide enough to take in part of the neighbours' states, so their weight in the filled states can be too high.", "These states are calculated without spin–orbit coupling, which would split Ba 5p and Te 5p.", "The remaining notes are on the crystal's structure and ground state.", "The gap in r²SCAN+rVV10 is typically 20 to 30% too narrow, by our tests.", "With spin–orbit coupling a gap in r²SCAN+rVV10 is usually too narrow, so it needn't be nearer the real one than the gap without."], "values": {"filled_shells": {"Ba 5p": {"electrons_per_atom": 6.0, "centre_eV": -12.45, "lower_mark_eV": -12.6, "upper_mark_eV": -11.6}, "Te 5s": {"electrons_per_atom": 1.8, "centre_eV": -9.63, "lower_mark_eV": -9.8, "upper_mark_eV": -9.4}, "Te 5p": {"electrons_per_atom": 5.4, "centre_eV": -1.22, "lower_mark_eV": -2.1, "upper_mark_eV": -0.6}}, "shares_within_0.3_eV_of_the_valence_band_top_percent": {"Te 5p": 92, "Sr 4d": 5, "Ba 5d": 1, "the rest": 2}, "shares_within_0.3_eV_of_the_conduction_band_bottom_percent": {"Sr 4d": 55, "Ba 5d": 40, "Te 5p": 2, "the rest": 3}, "shares_of_the_highest_filled_state_percent": {"Te 5p": 98, "the rest": 2}, "shares_of_the_lowest_empty_state_percent": {"Ba 5d": 55, "Sr 4d": 42, "the rest": 3}}, "structure": {"cell": {"a": 4.773, "c": 33.679}, "sites": [["Ba", "2a", 0, 0, 0], ["Sr", "4e", 0, 0, 0.201], ["Sr", "4e", 0, 0, 0.3986], ["Te", "2b", 0, 0, 0.5], ["Te", "4e", 0, 0, 0.1026], ["Te", "4e", 0, 0, 0.2997]], "relaxed_in": "r²SCAN+rVV10", "starting_structure": "a calculated one from the Alexandria database"}, "ground_state": {"method": "r²SCAN+rVV10", "program": "our DFT code", "energy_above_hull_meV_per_atom": 13, "magnetic_order": "none"}, "notes_on_the_results": {"notes": ["The highest energy at which Ba 5p holds most of the states is −12.24 eV, and the next band begins 2.10 eV above that."]}, "run_times": {"this_property": ["Our DFT code, r²SCAN+rVV10 single point with density of states, 2 runs (10 atoms, 6×6×6 k-mesh, 12×12×12 k-mesh for the density of states): 26 to 39 s each on 16 vCPUs (AMD EPYC).", "Of these, the runs added for the analysis of the shells (methods run: r²SCAN+rVV10) used 10 vCPU-minutes.", "Of these, the runs added for the analysis of the band edges (methods run: r²SCAN+rVV10) used 6.9 vCPU-minutes.", "A calculation may also rest on runs that weren't added for it."]}}